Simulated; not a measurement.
{"material": "amorphous Ga₂₂Se₇₈", "family": "selector and phase-change alloys", "design": {"base": "Se", "second": "Ga", "second_percent": 22, "third": null, "third_percent": 0, "fourth": null, "fourth_percent": 0}, "nominal_atomic_percent": {"Ga": 22.0, "Se": 78.0}, "method": "One cell of this glass. A learned potential (a NEP) made a melt of about 100 atoms at 1400 K. The DFT code then cooled it on r²SCAN+rVV10's own forces, from 1200 to 300 K at 14 K/ps under 0.3 GPa, at Γ, with large-core PAW datasets, a cutoff of 300 eV, a smearing of 0.15 eV, steps of 10 fs and a loose convergence of the electrons. It then relaxed the atoms and the volume at 0 K, with its usual datasets. One cell's values scatter about the glass's. The load was chosen to bring six trial glasses near their measured densities when a learned potential cooled them. So fast a quench leaves more disorder than a real glass has, and the composition may really crystallise or unmix. The DFT code calculated the cells in r²SCAN+rVV10 at Γ, without spin. A cell counts as relaxed if no force is over 0.15 eV/Å. A learned potential proposes how the ions follow a strain or a field, and directions in which it slides are pinned. That can leave one cell's modulus a fifth too high. The moduli are Voigt's averages, an upper bound. Neighbours are counted within 0.4 Å of the sum of their covalent radii but not across four-membered rings, and their means are over the atoms. The mean bond length averages each kind of bond's median. The formation energy is from the elements' crystals, in the same build and at the same cutoff but on their own k-meshes, with no correction. The electrons' responses are plain r²SCAN's. ε∞ and the Born charges are by perturbation theory, on a shifted 2×2×2 mesh. The spectrum is the DFT code's, of independent electrons on a 2×2×2 mesh, with the empty bands raised by HSE06's shift. Tauc's line is fitted where α is 100,000 to 400,000 per cm. The index is at 1550 nm, from that spectrum alone. The index leaves out the defects' absorption, below the Tauc gap or under 0.25 eV in r²SCAN. From that cut up to the foot of the range of Tauc's fit, or to 0.2 eV above the cut if that is higher, ε₂ is capped by a curve of Tauc's form, (1 − cut/E)², which is scaled to meet the spectrum there, so that ε₂ falls to zero with no step. That shape is a choice. The cut, and the share of ε₂ that the cap keeps, are the whole glass's. A nearly gapless cell's index can be a fifth from the others'. The gap between a cell's HSE06 levels is left out where its gap at Γ in r²SCAN+rVV10 is under 0.25 eV, as such a cell may have a lower state with spin.", "check_against_measurements": "None of these values has been checked against measurements.", "atoms_in_the_cell": {"Ga": 22, "Se": 78}, "density_g_per_cm3": 4.458, "youngs_modulus_gpa": null, "mean_coordination": 2.66, "mean_bond_length_angstrom": 2.406, "formation_energy_ev_per_atom": -0.263, "refractive_index": 2.63, "tauc_gap_ev": 1.215, "bulk_modulus_gpa": null, "shear_modulus_gpa": null, "hse06_gap_between_levels_at_gamma_ev": null, "failures": ["It gave no response to a field. Its gap in r²SCAN is under 0.25 eV, at Γ or on a 2×2×2 mesh, which is too narrow for a response to a field."], "structure_relaxed_by_dft": {"cubic_cell_side_angstrom": 14.204, "positions_angstrom": {"Ga": [[3.3, 8.558, 1.877], [0.806, 3.207, 7.288], [13.529, 12.255, 8.036], [10.52, 1.866, 11.979], [3.489, 5.485, 7.949], [4.274, 4.002, 5.32], [6.674, 0.881, 12.133], [10.396, 12.001, 6.86], [0.51, 9.219, 13.658], [8.695, 0.95, 5.405], [3.552, 9.224, 12.718], [0.609, 9.874, 2.835], [6.329, 11.583, 11.177], [8.833, 13.447, 9.245], [4.762, 8.592, 5.85], [5.159, 8.338, 9.525], [0.178, 9.172, 10.057], [0.965, 3.919, 13.748], [8.477, 2.999, 0.903], [13.306, 3.43, 10.88], [3.399, 4.127, 1.883], [6.808, 10.822, 7.304]], "Se": [[5.083, 0.517, 6.502], [8.868, 9.946, 13.709], [10.038, 0.225, 7.333], [12.812, 10.995, 2.292], [4.705, 10.921, 6.196], [10.286, 11.452, 9.303], [8.043, 9.883, 11.449], [6.631, 8.299, 2.997], [9.98, 6.202, 0.778], [12.132, 5.332, 11.82], [0.781, 13.818, 6.636], [12.569, 10.121, 13.217], [8.031, 3.24, 5.506], [13.332, 5.736, 13.748], [8.936, 0.019, 11.552], [8.772, 4.864, 2.365], [7.302, 8.934, 8.74], [13.583, 13.178, 2.678], [10.453, 8.106, 2.111], [1.535, 8.033, 11.813], [4.428, 1.922, 1.134], [12.549, 11.315, 6.141], [10.596, 6.409, 5.31], [10.118, 0.591, 3.472], [14.138, 7.992, 8.009], [11.565, 1.181, 14.033], [5.761, 1.114, 3.152], [12.885, 13.558, 13.367], [4.969, 6.42, 10.962], [3.041, 7.747, 4.196], [3.073, 13.654, 11.674], [3.455, 7.928, 7.84], [5.667, 1.769, 10.175], [2.931, 5.117, 14.007], [2.243, 11.05, 13.847], [6.861, 7.635, 5.249], [2.022, 4.882, 6.053], [0.304, 4.689, 9.154], [0.897, 7.894, 1.435], [5.798, 13.022, 13.022], [7.225, 6.209, 11.661], [1.422, 9.392, 4.99], [8.364, 0.788, 1.874], [13.567, 0.908, 5.189], [4.847, 8.144, 0.152], [6.261, 2.696, 13.897], [6.562, 12.72, 8.94], [9.123, 3.601, 12.887], [4.927, 5.182, 3.341], [6.512, 10.623, 2.902], [12.16, 12.808, 9.917], [0.634, 2.241, 12.184], [2.507, 4.875, 10.062], [2.742, 11.001, 1.974], [12.227, 9.146, 11.096], [8.432, 5.895, 9.744], [1.965, 1.191, 7.977], [0.454, 13.738, 0.656], [3.459, 1.756, 11.027], [12.036, 7.059, 8.579], [8.397, 3.537, 9.266], [1.282, 11.228, 9.146], [5.475, 4.42, 7.301], [12.285, 4.54, 1.352], [12.831, 2.65, 6.518], [10.51, 7.959, 7.056], [11.999, 7.389, 3.696], [6.757, 13.708, 5.191], [1.437, 3.52, 3.171], [8.753, 12.076, 0.419], [11.624, 2.143, 9.919], [3.793, 1.579, 4.742], [9.503, 3.835, 7.231], [4.272, 10.336, 10.71], [14.089, 2.825, 1.547], [8.707, 10.781, 5.807], [8.696, 11.49, 2.729], [0.955, 12.828, 10.974]]}}, "notes_on_the_results": {"why_null": "Values of hse06_gap_between_levels_at_gamma_ev that aren't known to be sound are left out. Values of youngs_modulus_gpa, bulk_modulus_gpa and shear_modulus_gpa that aren't known to be sound are left out."}, "run_times": ["melt and quench on a learned NEP in LAMMPS, and an anneal on PET-MAD-S 1.6, of which only 4 hot melts are used here, 6 runs (100 atoms): 743 to 1,315 s each on 4 vCPUs (AMD EPYC, Intel Xeon).", "r²SCAN+rVV10 dynamics in the DFT code, for one of a quench's four stages, 16 runs (100 atoms): 167 to 242 s each on one H100.", "r²SCAN+rVV10 relaxation, 4 runs (100 atoms): 108 to 417 s each on 8 vCPUs (AMD EPYC, Intel Xeon).", "r²SCAN optical spectrum and HSE06 levels in the DFT code, 4 runs (100 atoms): 126 to 255 s each on 16 vCPUs (AMD EPYC, Intel Xeon).", "r²SCAN+rVV10 elastic constants in the DFT code, with the ions' moves proposed by the learned potential PET-MAD-S 1.6, 4 runs (100 atoms): 175 to 422 s each on 16 vCPUs (AMD EPYC, Intel Xeon).", "r²SCAN response to a field in the DFT code (100 atoms): 25 s on one H100.", "r²SCAN+rVV10 force constants in the DFT code, along moves proposed by the learned potential PET-MAD-S 1.6 (100 atoms): 158 s on 16 vCPUs (AMD EPYC)."]}